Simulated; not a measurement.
{"formula": "ZrMoO4", "space_group": "I4_1/amd", "property": "orbital make-up of the electronic states", "method": {"name": "r²SCAN+U (U = 2.7 eV on Mo), with Löwdin's projections of the states", "program": "our DFT code", "known_error": "In our tests on eleven compounds of Cr to Ni, VASP's U, which acts on other orbitals than our DFT code's, gave the d states 1 to 9 points more of the valence edge, in one made the lowest empty state another band's, and moved the d states' centre up by up to 0.4 eV and the anion's p down by up to 0.6 in the five where those were compared, while another choice of orbitals often changes a share by 10 to 60% of itself."}, "notes": ["Our DFT code projects the states on free atoms' orbitals, made orthogonal by Löwdin's method, and our own script averages over energy, so counts and shares are approximate.", "A shell's centre is the mean energy of the middle 80% of its filled states, over all its element's atoms, and its marks are the means around their 10% and 90% points. Its count includes its share of the bonds, so a formally empty shell has one too.", "What a shell has below the lowest energy that is counted, as in the 2s bands of N, O and F, is left out, so its count can be short.", "Energies are from the valence-band top, and states are counted down to −12 eV. A shell may have gaps between its marks, so its centre is a mean and needn't be a level. Weight in a distant band can pull a mark far out, and the centre too.", "The U lowers the filled states of the shell that it acts on and raises the empty ones, so these figures depend on its size.", "The shares of the highest filled and the lowest empty state are means over any states that are degenerate with them. Those within 0.3 eV can differ, since a flatter band nearby can outweigh that state.", "The rest of the states lies in shells that aren't named, such as most elements' outer s, or in no orbital, as between the atoms. Most metals' empty p shells aren't projected on, so their neighbours' counts and shares take in part of that weight.", "The remaining notes are on the crystal's structure and ground state.", "The gap in r²SCAN+U may be too narrow, but a U on Mo or W can also open a gap in a crystal that is really a metal.", "r²SCAN+U can choose the wrong magnetic order, or give one to a crystal that really has none."], "caution": "The crystal's structure or ground state is in some doubt; see the notes after the results.", "values": {"filled_shells": {"Zr 4d": {"electrons_per_atom": 1.6, "centre_eV": -4.33, "lower_mark_eV": -6.1, "upper_mark_eV": -1.8}, "Mo 4d": {"electrons_per_atom": 3.7, "centre_eV": -3.29, "lower_mark_eV": -6.1, "upper_mark_eV": -0.4}, "O 2p": {"electrons_per_atom": 4.9, "centre_eV": -3.4, "lower_mark_eV": -5.8, "upper_mark_eV": -1.3}}, "shares_within_0.3_eV_of_the_valence_band_top_percent": {"Mo 4d": 51, "O 2p": 43, "Zr 4d": 2, "the rest": 3}, "shares_within_0.3_eV_of_the_conduction_band_bottom_percent": {"Mo 4d": 48, "Zr 4d": 40, "O 2p": 4, "the rest": 8}, "shares_of_the_highest_filled_state_percent": {"O 2p": 49, "Mo 4d": 47, "Zr 4d": 1, "the rest": 4}, "shares_of_the_lowest_empty_state_percent": {"Mo 4d": 49, "Zr 4d": 42, "O 2p": 1, "the rest": 8}, "other_spins_edge_below_the_valence_band_top_eV": 0.56, "other_spins_edge_above_the_conduction_band_bottom_eV": 0.51, "top_and_bottom_have_opposite_spins": false}, "structure": {"origin_choice": 2, "cell": {"a": 5.018, "c": 10.034}, "sites": [["Zr", "4a", 0, 0.75, 0.125], ["Mo", "4b", 0, 0.25, 0.375], ["O", "16f", 0.2562, 0, 0]], "relaxed_in": "r²SCAN+U (U = 2.7 eV on Mo)", "starting_structure": "a calculated one from the Alexandria database"}, "ground_state": {"method": "r²SCAN+U", "program": "our DFT code", "energy_above_hull_meV_per_atom": 46, "magnetic_order": "ferromagnetic"}, "notes_on_the_results": {"notes": ["The remaining notes are on the crystal's structure and ground state.", "The gap depends on the magnetic order: on the k-points of the final runs in r²SCAN+U, an order with opposed spins at +1.4 meV per Mo has a gap about 0.4 eV wider than the given order's.", "The electrons with a U may settle in several states, and this is the lowest that a search found in this cell."]}, "run_times": {"this_property": ["Our DFT code, r²SCAN+U single point with density of states (12 atoms, 6×6×6 k-mesh, 13×13×13 k-mesh for the density of states, spin-polarised): 22 s on 16 vCPUs (AMD EPYC)."]}}